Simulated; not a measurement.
{"formula": "Ca2Pt4Zn3Al", "space_group": "P-4m2", "property": "orbital make-up of the electronic states", "method": {"name": "r²SCAN, with Löwdin's projections of the states", "program": "our DFT code", "known_error": "In our tests on 61 crystals, our DFT code and VASP agreed within 0.05 eV on a centre and 1 point on a share nine times in ten, but another choice of orbitals often changes a share by 10 to 60% of itself, and typically moves a centre by 0.1 eV, or by 0.3 for an early metal's d and 0.7 for a metal's p."}, "notes": ["Our DFT code projects the states on free atoms' orbitals, made orthogonal by Löwdin's method, and our own script averages over energy, so counts and shares are approximate.", "A shell's centre is the mean energy of the middle 80% of its filled states, over all its element's atoms, and its marks are the means around their 10% and 90% points. Its count includes its share of the bonds, so a formally empty shell has one too.", "In our tests against measurement (in arXiv:1505.05245 and arXiv:2007.11150), r²SCAN put the d states of Zn and Cd 1.6 to 3.2 eV too high.", "Energies are from the Fermi level, and states are counted down to −12 eV, or −17 for Zn 3d and Al 3p. A shell may have gaps between its marks, so its centre is a mean and needn't be a level. Weight in a distant band can pull a mark far out, and the centre too.", "Densities of states are of both spins, and are converged to about 5%, except beside narrow peaks and in dips. Those at the Fermi level are averaged over about 0.1 eV, so beside a steep edge they take in its tail.", "The empty d shell of Ca is projected on for the shares, and not for the counts.", "The d shell of Ca is wide enough to take in part of the neighbours' states, so its weight at the Fermi level can be too high.", "These states are calculated without spin–orbit coupling, which would split Pt 5d."], "caution": "Some of these results are doubtful; see the notes after them.", "values": {"filled_shells": {"Pt 5d": {"electrons_per_atom": 9.3, "centre_eV": -3.34, "lower_mark_eV": -5.3, "upper_mark_eV": -1.9}, "Zn 3d": {"electrons_per_atom": 10.0, "centre_eV": -7.3, "lower_mark_eV": -7.5, "upper_mark_eV": -6.5}, "Al 3p": {"electrons_per_atom": 2.5, "centre_eV": -3.71, "lower_mark_eV": -7.0, "upper_mark_eV": -0.5}}, "states_at_the_fermi_level_per_eV_per_atom": 0.32, "mean_states_per_eV_per_atom_in_ranges_from_the_fermi_level": {"−1.5 to 0 eV": 0.31, "−0.3 to 0 eV": 0.35, "0 to 0.3 eV": 0.32, "0 to 1.5 eV": 0.41}, "shares_at_the_fermi_level_percent": {"Pt 5d": 20, "Al 3p": 17, "Ca 3d": 16, "Zn 3d": 1, "the rest": 46}, "states_at_the_fermi_level_per_eV_per_atom_of_its_element": {"Ca 3d": 0.25, "Pt 5d": 0.16, "Zn 3d": 0.009, "Al 3p": 0.54}}, "structure": {"cell": {"a": 4.158, "c": 10.65}, "sites": [["Ca", "2g", 0, 0.5, 0.2377], ["Pt", "1a", 0, 0, 0], ["Pt", "1b", 0.5, 0.5, 0], ["Pt", "2g", 0, 0.5, 0.633], ["Zn", "1c", 0.5, 0.5, 0.5], ["Zn", "2g", 0, 0.5, 0.8659], ["Al", "1d", 0, 0, 0.5]], "relaxed_in": "r²SCAN", "starting_structure": "a calculated one from the Alexandria database"}, "ground_state": {"method": "r²SCAN", "program": "our DFT code", "energy_above_hull_meV_per_atom": 45, "magnetic_order": "none"}, "notes_on_the_results": {"notes": ["Within 1.5 eV of the Fermi level the density of states, per eV and atom and averaged over about 0.1 eV, is highest (0.55) at the lower end of that range. Within 1.5 eV of the Fermi level it is lowest (0.23) at −0.50 eV.", "The rest of the states lies in shells that aren't named, such as most elements' outer s, or in no orbital, as between the atoms. At the Fermi level it is so large that the named shells are a poor description. Most metals' empty p shells aren't projected on, so their neighbours' counts and shares take in part of that weight."]}, "run_times": {"this_property": ["Our DFT code, r²SCAN single point with density of states, 2 runs (10 atoms, 324 k-points, 1,792-point k-mesh for the density of states): 30 to 31 s each on 16 vCPUs (AMD EPYC).", "Of these, the runs added for the analysis of the shells (methods run: r²SCAN) used 8.0 vCPU-minutes.", "Of these, the runs added for the analysis of the Fermi level (methods run: r²SCAN) used 8.3 vCPU-minutes.", "A calculation may also rest on runs that weren't added for it."]}}